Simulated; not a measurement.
{"formula": "TlClO3", "space_group": "R3m", "property": "infrared spectrum", "method": {"name": "r²SCAN, from the harmonic vibrations at Γ and the Born charges", "program": "dft", "known_error": "In our tests of r²SCAN on 200 measured infrared and Raman lines of 41 crystals, half of the frequencies were within 1.6% and nine in ten within 7%, soft ones worst, but no intensity was compared with a measurement."}, "notes": ["By symmetry, the optical modes are 3A1 + 4E, seen in both Raman and infrared spectra; and A2, seen in neither.", "Only a few kinds of bond are examined in naming a mode's motion, so it may also stretch others.", "The lines are at their harmonic, transverse frequencies. Stability away from Γ wasn't calculated. Intensities are areas, averaged over directions and for a mole of the formula as it's written. A relative one has the largest as 100, and is null where symmetry forbids the line. Brackets give the direction of the field that is absorbed. Only the main shares of the kinetic energy are given.", "The values leave out spin–orbit coupling.", "The remaining notes are on the crystal's structure and ground state.", "The gap in r²SCAN is typically 20 to 30% too narrow, by our tests.", "With spin–orbit coupling a gap in r²SCAN is usually too narrow, so it needn't be nearer the real one than the gap without."], "structure": {"cell": {"a": 6.049, "c": 8.096}, "sites": [["Tl", "3a", 0, 0, 0], ["Cl", "3a", 0, 0, 0.4765], ["O", "9b", 0.1321, 0.8679, 0.4059]], "relaxed_in": "r²SCAN", "starting_structure": "a calculated one from the Materials Project"}, "values": {"infrared_active_lines": 7, "strongest_line_cm-1": 916, "its_intensity_km_per_mol": 1660, "total_intensity_km_per_mol": 2111, "highest_polar_longitudinal_frequency_cm-1": 994, "lines": [{"frequency_cm-1": 56, "symmetry": "A1 (∥ c)", "relative_intensity": 3, "raman_active": true, "kinetic_energy": "O 41%, Cl 30%, Tl 29%", "motion": "shifts ClO₃ groups"}, {"frequency_cm-1": 60, "symmetry": "E (⊥ c)", "relative_intensity": 10, "raman_active": true, "kinetic_energy": "O 48%, Tl 28%, Cl 24%", "motion": "shifts ClO₃ groups"}, {"frequency_cm-1": 124, "symmetry": "A2", "relative_intensity": null, "raman_active": false, "kinetic_energy": "O 100%", "motion": "turns ClO₃ groups"}, {"frequency_cm-1": 141, "symmetry": "E (⊥ c)", "relative_intensity": 2, "raman_active": true, "kinetic_energy": "O 88%", "motion": "turns ClO₃ groups"}, {"frequency_cm-1": 467, "symmetry": "E (⊥ c)", "relative_intensity": 6, "raman_active": true, "kinetic_energy": "O 86%", "motion": "bends ClO₃ groups"}, {"frequency_cm-1": 598, "symmetry": "A1 (∥ c)", "relative_intensity": 4, "raman_active": true, "kinetic_energy": "O 69%, Cl 31%", "motion": "bends ClO₃ groups"}, {"frequency_cm-1": 916, "symmetry": "E (⊥ c)", "relative_intensity": 100, "raman_active": true, "kinetic_energy": "O 61%, Cl 39%", "motion": "stretches Cl–O antisymmetrically"}, {"frequency_cm-1": 929, "symmetry": "A1 (∥ c)", "relative_intensity": 3, "raman_active": true, "kinetic_energy": "O 73%, Cl 27%", "motion": "stretches Cl–O symmetrically"}]}, "ground_state": {"method": "r²SCAN", "program": "dft", "energy_above_hull_meV_per_atom": 174, "magnetic_order": "none"}, "notes_on_the_results": {"notes": ["The Born charges, as means over directions and each element's atoms, are 1.83 for Tl, 2.49 for Cl and −1.44 for O. A line's dipole needn't follow from the mean Born charges, since their principal values run from 0.87 to 3.31 for Cl and from −2.41 to −0.78 for O."]}, "run_times": {"this_property": ["r²SCAN DFPT Γ-point phonons, permittivity and Born charges with their ground state (5 atoms, 108 k-points, further k-points of its own for the field's response): 36 s on 4 vCPUs (Intel Xeon)."]}}